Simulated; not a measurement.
{"formula": "SrCa2CuF8", "space_group": "P-1", "property": "lattice thermal conductivity", "of": {"temperature_K": 600}, "method": {"name": "the phonons' Boltzmann equation with three-phonon, four-phonon and isotope scattering but none by spins, and wave-like tunnelling between branches, on forces from r²SCAN", "program": "The DFT code, phono3py 4.13 and FourPhonon 1.3, with our own scripts for the force constants", "known_error": "In our tests near 300 K, some in PBEsol, crystals that were too anharmonic for this method or had imaginary modes came out at 0.3 to 4 times the measured value."}, "notes": ["Sr and Ca are ordered here on sites with like surroundings, over which a real sample may mix them at random. The conductivity is the ordered model's. Scattering by disorder is left out, so the disordered alloy's may be several times lower, above all where it mixes unlike masses.", "The forces are those of the ferromagnetic state that was calculated, at 0 K. Heat that the spins carry is left out, and so is their scattering of phonons. That scattering would lower the lattice's part, above all where the spins are disordered. In our test at 300 K, MnF₂, MnO and MnTe, and NiO and Fe₂O₃ with a U, came out at 0.7 to 1.4 times their measured conductivities, but Cr₂O₃ at 3.4 times.", "An element's sites are numbered in the order in which the structure lists them.", "Wavevectors q are in the reciprocal axes of the conventional cell.", "The remaining notes are on the crystal's structure and ground state.", "r²SCAN can choose the wrong magnetic order, or give one to a crystal that really has none."], "caution": "Some of these results are doubtful; see the notes after them.", "structure": {"cell": {"a": 3.951, "b": 5.484, "c": 7.743, "alpha": 84.61, "beta": 88.91, "gamma": 85.35}, "sites": [["Sr", "1a", 0, 0, 0], ["Ca", "2i", 0.489, 0.4789, 0.2587], ["Cu", "1b", 0, 0, 0.5], ["F", "2i", 0.033, 0.3254, 0.7625], ["F", "2i", 0.0556, 0.1805, 0.2841], ["F", "2i", 0.3959, 0.7649, 0.4794], ["F", "2i", 0.506, 0.7377, 0.9827]], "relaxed_in": "r²SCAN", "starting_structure": "a calculated one from the Alexandria database"}, "values": {"conductivity_W_per_m_K": null}, "ground_state": {"method": "r²SCAN", "program": "dft", "energy_above_hull_meV_per_atom": 57, "magnetic_order": "ferromagnetic", "kind_of_order_is_decided_in_this_method": false}, "notes_on_the_results": {"notes": ["The conductivity isn't settled, since at 600 K the calculated widths of its phonons are on average 14.4% of their frequencies, and we trust this perturbation theory only up to 8%. The fitted force constants give no imaginary phonon.", "The solution itself came to 1.20 W/(m K), as a mean over directions. That and the figures below may be far off, and count as no values. In our tests, crystals that were too anharmonic mostly came out at 0.4 to 0.9 times their measured conductivities, but CuI at 4 times. The force constants were fitted to the forces in 142 randomly displaced supercells, with Born charges found by perturbation theory with PBEsol+U, on the crystal as relaxed in that, with a U of 7 eV on Cu.", "By direction, the solution came to 1.16 W/(m K) along a, 1.19 along b and 1.21 along c, and its principal values are 1.03, 1.16 and 1.42. The lowest lies 41° from b.", "The heat capacity is 2.88 MJ/(m³ K). In displacements as large as classical thermal motion's, the cubic forces are 28% of the harmonic ones. The strongest bonds set that figure, which says little of a loosely held atom. Over all the modes, most of which carry little heat, the phonons' widths are on average 14.4% of their frequencies. Four-phonon collisions make 26% of the scattering of those that carry the heat.", "Half of the heat is carried by phonons below 62 cm⁻¹, and nine tenths below 281, in a spectrum that reaches 547. Half is carried by free paths of over 2.3 nm, in modes that hold 1.1% of the heat capacity. Half is carried by phonons that are faster than 2.6 km/s, and half by those that live longer than 0.85 ps. These medians follow whichever modes still carry the heat, so more scattering can raise them.", "By frequency, in steps of 50 cm⁻¹ from zero, the shares of the heat are 39, 28, 10, 7, 4, 3, 3 and 2%, with 4% above 400. By branch, counted from the lowest at each wavevector, the first 6 carry 15, 32, 16, 3, 3 and 3%, and the other 30 together 29%.", "These are the 8 modes with the largest shares of the heat on this mesh of 693 wavevectors, each with its number of equivalent wavevectors, its frequency, speed and lifetime, and their joint share: branch 2 at q = (1/11, 0, 0), ×2, 24 cm⁻¹, 3.2 km/s, 7.5 ps, 2.2%; branch 3 at q = (0, 0, 1/7), ×2, 31 cm⁻¹, 4.9 km/s, 4.3 ps, 2.2%; branch 3 at q = (0, 1/9, 0), ×2, 38 cm⁻¹, 5.5 km/s, 3.0 ps, 2.1%; branch 2 at q = (0, 0, 1/7), ×2, 20 cm⁻¹, 3.3 km/s, 9.0 ps, 2.0%; branch 2 at q = (0, 1/9, 1/7), ×2, 26 cm⁻¹, 3.1 km/s, 7.2 ps, 1.4%; branch 2 at q = (0, 1/9, 0), ×2, 18 cm⁻¹, 2.6 km/s, 8.5 ps, 1.4%; branch 2 at q = (1/11, −1/9, 0), ×2, 34 cm⁻¹, 3.3 km/s, 5.6 ps, 1.3%; branch 2 at q = (1/11, 1/9, −1/7), ×2, 39 cm⁻¹, 3.2 km/s, 5.8 ps, 1.1%. The modes nearest Γ also stand for the longer waves that the mesh misses, so their shares, and those of the lowest frequencies, depend on the mesh. The four-phonon rates are sampled at random, so the lifetime and share of a mode that is scattered mostly that way can be far off.", "It would be 17% higher without four-phonon scattering, the same with one isotope of each element, and the same by relaxation times, which treat every collision as resisting the flow. Tunnelling between modes gives 55% of it, or 0.67 W/(m K), which is left out of the shares of the heat above. Our own correction for the longest sound waves, which phono3py's mesh samples poorly, gives 5% of the conductivity. In grains of 100 nm, whose walls scatter every phonon, it is 1.17 W/(m K), or 98% as much. That includes 0.67 W/(m K) of tunnelling, which was calculated again with the walls' scattering added to the modes' widths. Of the heat in those grains, tunnelling aside, half is carried below 65 cm⁻¹ and nine tenths below 294, and the lowest three branches carry 60%. With tunnelling, the conductivity within such a grain is 1.13 W/(m K) along a, 1.16 along b and 1.17 along c. Tunnelling isn't calculated again for the mean values without four-phonon scattering and with one isotope of each element, but is held at 0.67 W/(m K).", "By the fitted force constants, the lowest optical mode at Γ is 95 cm⁻¹, with 44% of its kinetic energy on Cu, 34% on F (12% on F1 and 10% on F2) and 20% on Sr; and the lowest mode of the waves that double the cell, at q = (1/2, 0, 0), is 53 cm⁻¹, with 52% of its kinetic energy on F (24% on F3 and 14% on F2) and 45% on Cu. A mode can be low because its atoms are heavy, so these shares needn't show which atom is held most loosely.", "At 600 K its phonons are strongly damped. Heat then also shifts their frequencies, which is left out, and can change the value by a third or more.", "A separate calculation of its harmonic spectrum, by frozen waves, found no imaginary mode at its own wavevectors.", "The remaining notes are on the crystal's structure and ground state.", "The magnetic order is undecided, since the lowest states are too close to rank with confidence.", "Without a U, the gap in r²SCAN of a compound with moments on an open d shell can be several times too narrow."]}, "run_times": {"this_property": ["Drawing of randomly displaced supercells: 2 s on 4 vCPUs (AMD EPYC).", "r²SCAN single point, 130 runs (spin-polarised): from 6 s (36 atoms, 2×2×2 k-mesh) to 27 s (60 atoms, 10 k-points) on 16 vCPUs (AMD EPYC), summing to 33 min.", "r²SCAN single point, 16 runs (spin-polarised): from 23 s (36 atoms, 6 k-points) to 31 s (48 atoms, 4 k-points) on 4 vCPUs (AMD EPYC), summing to 7.4 min.", "PBEsol+U single point, 4 runs (12 atoms, spin-polarised): from 9 s (32 k-points, light settings) to 17 s (60 k-points) on 4 vCPUs (AMD EPYC), summing to 46 s.", "PBEsol+U single point (12 atoms, 240 k-points, spin-polarised): 12 s on 16 vCPUs (AMD EPYC).", "PBEsol+U search for the lowest filling of the orbitals, 2 runs (12 atoms, 18 k-points, spin-polarised, light settings): 8 s each on 4 vCPUs (AMD EPYC).", "PBEsol+U relaxation (12 atoms, 60 k-points, spin-polarised, 5 steps): 11 s on 16 vCPUs (AMD EPYC).", "PBEsol+U single point with band energies, 2 runs (12 atoms, 240 k-points, spin-polarised): 16 s (bands at 53 k-points) and 22 s (bands at 216 k-points) on 16 vCPUs (AMD EPYC).", "PBEsol+U DFPT permittivity and Born charges with their ground state (12 atoms, 60 k-points, further k-points of its own for the field's response, spin-polarised): 24 s on 16 vCPUs (AMD EPYC).", "phono3py and FourPhonon, phonon Boltzmann transport with three-phonon scattering and randomly sampled four-phonon processes, after a fit of force constants to given forces (12 atoms, 693 three-phonon q-points): 11 min on 16 vCPUs (AMD EPYC).", "Together these used 13 vCPU-hours."]}}